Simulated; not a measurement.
{"formula": "AcTiO3Cl", "space_group": "C2/m", "property": "relaxed structure and formation energy", "method": {"name": "r²SCAN", "program": "dft", "known_error": "On oxides and halides in our tests, it missed measured formation enthalpies by 0.07 eV per atom and volumes by 1% on average."}, "notes": ["A learned potential took the relaxation's first steps, and DFT finished it. No distortion of lower symmetry was looked for, except any that an order of spins or orbitals brings, so the crystal may be unstable against one.", "The values with spin–orbit coupling rest on a further run, with no atom moved. All the others leave it out.", "The hull is built from a list of measured and predicted phases of these elements, in the same method. Most of those were relaxed by a learned potential and then loosely by DFT, which in a few left the potential's cell as it was.", "In our tests the cohesive energies of 22 transition metals missed by 0.4 eV per atom on average, and a compound carries its elements' errors in proportion.", "A label such as O1 counts that element's sites, in the structure's order.", "Our list of phases has no other structure of this formula, so none was compared.", "Actinium has no stable isotope, so this crystal is radioactive.", "In a wide-gap oxide of Ti, V, Nb, Ta, Mo or W, the gap in r²SCAN is typically 0 to 15% below the measured edge of absorption, by our tests."], "values": {"formation_energy_eV_per_atom": -3.389, "energy_above_hull_meV_per_atom": 37, "cohesive_energy_eV_per_atom": 6.39, "band_gap_eV": 3.68, "gap_is_direct": false, "least_direct_gap_eV": 3.82, "density_g_per_cm3": 5.62, "volume_Å3_per_atom": 17.65, "magnetic_order": "none", "formation_energy_with_spin_orbit_eV_per_atom": -3.387, "band_gap_with_spin_orbit_eV": 3.63, "least_direct_gap_with_spin_orbit_eV": 3.79, "dimensions_of_bonding": 3, "is_polar": false, "nearest_neighbours_Å": {"Ti–O": 1.87, "Ac–O": 2.35, "Ac–Cl": 3.12}, "neighbours": {"Ac": "4 O (2 at 2.35, 1 at 2.39 and 1 at 2.74 Å) and 4 Cl (2 at 3.12, 1 at 3.16 and 1 at 3.25 Å)", "Ti": "6 O at 1.87 to 2.09 Å [TiO₆ octahedron, uneven bonds, angles 78 to 102°]", "O1": "3 Ti (1 at 2.04 and 2 at 2.09 Å) and 1 Ac at 2.74 Å", "O2": "1 Ti at 1.87 Å and 2 Ac at 2.35 Å", "O3": "2 Ti at 1.87 and 2.03 Å (102° apart) and 1 Ac at 2.39 Å", "Cl": "4 Ac (2 at 3.12, 1 at 3.16 and 1 at 3.25 Å)"}, "shortest_distances_of_other_pairs_Å": {"Ti–Ti": 3.03, "Ac–Ti": 3.57}, "lowest_mixture_of_other_formulas": [{"formula": "Ac2Ti4O11", "space_group": "C2/c", "share_of_atoms": 0.708, "formation_energy_eV_per_atom": -3.536, "structure_is_by_analogy": true}, {"formula": "AcCl3", "space_group": "P6_3/m", "share_of_atoms": 0.167, "formation_energy_eV_per_atom": -2.89, "structure_is_from": "the Materials Project"}, {"formula": "AcOCl", "space_group": "P4/nmm", "share_of_atoms": 0.125, "formation_energy_eV_per_atom": -3.519, "structure_is_from": "the Materials Project"}], "energy_above_that_mixture_meV_per_atom": 37}, "structure": {"cell": {"a": 9.799, "b": 4.095, "c": 10.978, "beta": 105.91}, "sites": [["Ac", "4i", 0.2201, 0, 0.2131], ["Ti", "4i", 0.3746, 0, 0.556], ["O", "4i", 0.1697, 0, 0.4466], ["O", "4i", 0.352, 0, 0.7193], ["O", "4i", 0.4271, 0, 0.3899], ["Cl", "4i", 0.1129, 0, 0.9054]], "relaxed_in": "r²SCAN", "before_relaxation": {"source": "a guess, made by putting other elements into another crystal's structure, and relaxing or resizing it with learned potentials", "space_group": "C2/m", "cell": {"a": 9.793, "b": 4.095, "c": 10.91, "beta": 106.12}, "sites": [["Ac", "4i", 0.2206, 0, 0.2124], ["Ti", "4i", 0.3748, 0, 0.5566], ["O", "4i", 0.1692, 0, 0.4462], ["O", "4i", 0.3508, 0, 0.7206], ["O", "4i", 0.4263, 0, 0.3894], ["Cl", "4i", 0.1135, 0, 0.907]]}}, "notes_on_the_results": {"notes": ["Through its 4 O and 4 Cl, Ac shares edges with 5 Ac and 3 Ti, and corners with 4 Ac and 1 Ti. Through its 6 O, Ti shares edges with 3 Ac and 3 Ti, and corners with 1 Ac and 2 Ti (Ti–O–Ti 156°).", "The formation energy is relative to fcc Ac, ω-Ti (lower in r²SCAN than its usual form), O₂ molecules and Cl₂ molecules.", "The relaxed crystal is itself among the listed phases, one built by analogy with a form of SmTiO₃Cl.", "No moments survive from a start with parallel spins.", "The band gap is indirect, from a point near k = (0.04, 0.31, −0.39) to a point near k = (0.75, 0, −0.56). The least direct gap lies at a point near k = (0.51, 0.21, 0.28). Here k is in the reciprocal axes of the conventional cell."]}, "run_times": {"relaxation_and_ground_state": ["The learned potential PET-MAD, first guess at the structure, which DFT may not use (12 atoms): 10 s on 4 vCPUs (Intel Xeon).", "r²SCAN single point, 3 runs (12 atoms): from 9 s (36 k-points) to 74 s (48 k-points, spin-polarised) on 4 vCPUs (Intel Xeon), summing to 1.9 min.", "r²SCAN relaxation (12 atoms, 48 k-points, 6 steps): 2.1 min on 4 vCPUs (Intel Xeon).", "r²SCAN single point with band energies (12 atoms, 48 k-points, bands at 104 k-points): 18 s on 16 vCPUs (Intel Xeon).", "r²SCAN single point with band energies, 2 runs (12 atoms, 48 k-points): 15 s (bands at 15 k-points) and 27 s (bands at 57 k-points) on 4 vCPUs (Intel Xeon).", "r²SCAN+SOC single point with band energies (12 atoms, 36 k-points, bands at 15 k-points): 46 s on 16 vCPUs (Intel Xeon).", "Together these used 36 vCPU-minutes."]}}